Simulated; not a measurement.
{"title": "HCl breaking its H–Cl bond, on bare Re(0001)", "sort": "an etchant's dissociation", "process": "chemical etching, by neutral molecules or atoms in a vacuum, with no ions, light or solvent", "equation": "the surface + HCl(g) → Cl (on 3 Re) + H (on 3 Re)", "notation": "A star marks an atom that is bound to the rest of the solid, a dot a dangling bond, and (g) one molecule or atom in the gas.", "surface": "bare Re(0001).", "molecules": ["HCl, hydrogen chloride"], "series": [{"series": "A molecule breaks one of its bonds on a bare surface (the surface: bare Re(0001))", "what_changes": "the etchant", "here": "HCl"}, {"series": "A molecule breaks one of its bonds on a bare surface (the etchant: HCl)", "what_changes": "the surface and its site", "here": "bare Re(0001)"}], "method": {"slab": "The slab was cut from the bulk crystal, with 4 atomic layers. The lowest 2 are held at the bulk's places. For this record DFT relaxed all but the 32 held atoms of the slab's 64 (Re₆₄), in a periodic cell of 11.01 by 11.01 Å at 120° (1.05 nm²) that is 22.5 Å high.", "dft": "Plane-wave PAW DFT, with a cutoff of 510 eV (around which the plane waves fade out), a 3×3 mesh of k-points centred on Γ, Gaussian smearing of 0.2 eV and a dipole correction. Each gas is one molecule in a box, at the same cutoff. Structures were converged on r²SCAN+rVV10's own forces, to 0.03 eV/Å unless a doubt says otherwise, by our optimiser, in which a learned potential only chooses the next point. Each energy is then a single point with a search for lower electronic states, magnetic ones included. The values in rev-vdW-DF2 and RPBE are such single points on r²SCAN+rVV10's structures, and not those methods' own minima or saddles. RPBE has no dispersion term, so can put a state that dispersion binds, as it does a large adsorbed molecule, far too high.", "search": "Paths were searched with the potential PET-MAD (PET-MAD-S 1.6, learned from r²SCAN without spin), with D3(BJ) added. From 1 choice of reacting atoms it relaxed 112 poses with the bonds half made, tried to climb from 16 of them to saddles, and drove the bonds from 10 other starts, and found 11 paths, repeats included. 2 of the lowest paths were then tried in DFT. The record gives one that runs downhill from the gas if there is one, and otherwise the lowest, preferring those without side reactions. Each saddle has a negative curvature in DFT, and was followed down on both sides. A lower path, or another reaction altogether, may exist. Any barrier between the gas and the path's start wasn't searched for in DFT. Beside those counts, a second search from 38 new starts, with another learned potential, offered DFT no further path. The lowest product was sought from poses of the whole gas, and then by 354 relaxations in another learned potential, with the fragments set down at random sites or as in like cases' products. DFT relaxed 4 of the forms that those searches gave. The times that are listed leave out those searches' runs on the potentials.", "zero_point_terms": "They are harmonic, from the vibrations of 4 atoms at and around the reacting bonds, with all the others held.", "warnings": "The optimiser's points go through the program's interface for dynamics, which can warn of a trajectory's energy whenever the search jumps to an unrelated structure. A real change of electronic state at a given structure shows against its single point, and is then listed as a doubt."}, "known_errors": ["This sort of step hasn't been checked against measurements. Where 17 saddles from the same search were set against experiments, mostly for small molecules on silicon and metals, r²SCAN+rVV10's energy from the gas was off by 0.38 eV on average (70% of their mean size), and too low in 16. In a related check of 14 measured bonds of H, O, Cl and I atoms to metals, r²SCAN+rVV10 overbound by a mean 12% (28% in the four with a halogen), where RPBE erred by 5%.", "In a random 44 steps with a whole barrier, a harder search from another seed moved that by a mean 0.04 eV (3%), and lowered no highest saddle by over 0.05 eV, but in two it found only a barrier 0.3 or 0.5 eV (5 or 48%) higher. Of eight with a partial or stray path, it lowered one by 1.05 eV (75% of those barriers' mean). Of 11 with no barrier, it gave a saddle in one. ", "Energies are electronic ones, extrapolated to no smearing, with no zero-point, thermal or entropy terms and no spin–orbit coupling. They hold for this slab and coverage, and the slab's size wasn't varied for this case."], "doubts": ["Some of these results are doubtful; see the notes after them."], "reacting_bonds": {"mechanism_searched": "One H–Cl bond parts. The halves were drawn towards open atoms of the surface, but are free to end anywhere, or to part further.", "site_and_mechanism": "with Cl drawn to Re and H to Re", "bonds_to_break": ["Cl65–H66"], "pairs_that_the_search_drew_together": ["Re49–Cl65", "Re50–H66"]}, "outcome": "One saddle was found on the path. The lowest product found is another form of Cl (on 3 Re) + H (on 3 Re).", "values": [{"quantity": "barrier", "definition": "The energy of the saddle less that of the path's start.", "eV": {"r²SCAN+rVV10": 0.01, "rev-vdW-DF2": 0.01, "RPBE": 0.0}, "agreement": "The slab's 2 methods with dispersion span 0.00 eV.", "zero_point_term_to_add_eV": {"r²SCAN+rVV10": -0.03}}, {"quantity": "saddle's energy from the gas", "definition": "The energy of the saddle less that of the reactants apart. It's negative where the saddle lies below the gas's level.", "eV": {"r²SCAN+rVV10": -0.39, "rev-vdW-DF2": -0.3, "RPBE": 0.14}, "agreement": "The slab's 2 methods with dispersion agree on the sign, and span 0.09 eV, or 23% of r²SCAN+rVV10's value. RPBE, without dispersion, has the opposite sign to r²SCAN+rVV10.", "zero_point_term_to_add_eV": {"r²SCAN+rVV10": 0.0}}, {"quantity": "reverse barrier", "definition": "The energy of the saddle less that of the path's end.", "eV": {"r²SCAN+rVV10": 2.2, "rev-vdW-DF2": 1.97, "RPBE": 1.78}, "agreement": "The slab's 2 methods with dispersion span 0.23 eV, or 10% of r²SCAN+rVV10's value.", "zero_point_term_to_add_eV": {"r²SCAN+rVV10": -0.03}}, {"quantity": "largest rise", "definition": "Each method's own largest rise from one state to a later one, between the reactants and the products, among the states that it calculated. In r²SCAN+rVV10 it's from the path's start to the saddle.", "eV": {"r²SCAN+rVV10": 0.01, "rev-vdW-DF2": 0.01, "RPBE": 0.14}, "agreement": "The slab's 2 methods with dispersion span 0.00 eV.", "zero_point_term_to_add_eV": {"r²SCAN+rVV10": -0.03}}, {"quantity": "adsorption energy", "definition": "The energy of the path's start less that of the reactants apart. It's negative where the gas binds, before it reacts. Only places near the reacting sites were searched.", "eV": {"r²SCAN+rVV10": -0.4, "rev-vdW-DF2": -0.3, "RPBE": 0.14}, "agreement": "The slab's 2 methods with dispersion agree on the sign, and span 0.10 eV, or 25% of r²SCAN+rVV10's value. RPBE, without dispersion, has the opposite sign to r²SCAN+rVV10.", "zero_point_term_to_add_eV": {"r²SCAN+rVV10": 0.03}}, {"quantity": "reaction energy", "definition": "The energy of the path's end less that of the reactants apart. It's negative where the step releases energy. The product is the minimum in which this path ends, and may not be the lowest.", "eV": {"r²SCAN+rVV10": -2.58, "rev-vdW-DF2": -2.26, "RPBE": -1.64}, "agreement": "The slab's 2 methods with dispersion agree on the sign, and span 0.32 eV, or 12% of r²SCAN+rVV10's value. RPBE, without dispersion, has the same sign as r²SCAN+rVV10.", "zero_point_term_to_add_eV": {"r²SCAN+rVV10": 0.04}}, {"quantity": "reaction energy to the lowest product found", "definition": "The energy of the same bond's splitting, to the lowest product of a separate search over sites and conformers, which a learned potential proposed and DFT relaxed. No path to that product was calculated. This case's series take this value. In it Cl65 is bonded to Re56, Re55 and Re51; H66 is bonded to Re49, Re64 and Re61.", "eV": {"r²SCAN+rVV10": -2.77, "rev-vdW-DF2": -2.42, "RPBE": -1.76}, "agreement": "The slab's 2 methods with dispersion agree on the sign, and span 0.35 eV, or 13% of r²SCAN+rVV10's value. RPBE, without dispersion, has the same sign as r²SCAN+rVV10."}], "rate_constants": {"about": "log₁₀ of rates in s⁻¹ over one saddle at one site, by harmonic transition-state theory. Each takes its method's energies, and r²SCAN+rVV10's quantum vibrations of the atoms that the zero-point terms cover, with those under 50 cm⁻¹ raised to that. The spread is that of the methods with dispersion. It isn't the whole error, since tunnelling, other paths, anharmonic motion and the other atoms' entropy are left out. None is given where a barrier is too low for the theory, or from a molecule that the method binds by under 3kT. They haven't been checked against measurements, and aren't rates of growth or etching.", "tables": [{"of": "Backwards from the path's end over the saddle.", "rates": [{"celsius": 25, "log10_per_second": {"r²SCAN+rVV10": -22.8, "rev-vdW-DF2": -18.9, "RPBE": -15.7}, "spread_in_decades": 3.9}, {"celsius": 250, "log10_per_second": {"r²SCAN+rVV10": -6.6, "rev-vdW-DF2": -4.4, "RPBE": -2.6}, "spread_in_decades": 2.2}, {"celsius": 600, "log10_per_second": {"r²SCAN+rVV10": 2.0, "rev-vdW-DF2": 3.4, "RPBE": 4.5}, "spread_in_decades": 1.4}]}]}, "notes": ["In the potential, 10 of the 11 paths that were found reached the product with no saddle."], "states": {"about": "All of these are r²SCAN+rVV10's, unless a key names another method. An atom's number is its place in the cell, and a bonded neighbour is any atom within about 1.3 times the sum of the covalent radii, which at a saddle can be a mere contact. Energies count from the surface before the step, with any arriving gas far away. An imaginary wavenumber is from DFT's curvature along a direction that the optimiser's model gave, so its size is a lower limit. Stiff vibrations are the harmonic ones above 1300 cm⁻¹, of the atoms around the reacting bonds alone. Where a molecule has no bound empty level, its LUMO is a state of its box. A d band's centre is taken from 10 eV below the Fermi level to 5 eV above. The dipole is the whole cell's, and is positive where its positive end is on top.", "in_order": [{"state": "the surface before the step", "is": "a minimum", "bonded_neighbours_Å": {"Re49": "9 Re at 2.62 to 2.75", "Re50": "9 Re at 2.63 to 2.75"}, "bader_charges_e": {"Re49": -0.08, "Re50": -0.08}, "work_function_eV": 5.12, "d_band_centres_from_the_fermi_level_eV": {"Re49": -0.62, "Re50": -0.62}, "dipole_e_Å": 0.11}, {"state": "the arriving gas", "is": "a molecule of HCl", "lengths_Å": {"Cl65–H66": 1.28}, "stiff_vibrations_per_cm": [2972], "bonded_neighbours_Å": {"Cl65": "H66 1.28", "H66": "Cl65 1.28"}, "bader_charges_e": {"Cl65": -0.29, "H66": 0.29}, "homo_lumo_gap_eV": {"r²SCAN+rVV10": 7.77}}, {"state": "the path's start", "is": "a minimum", "energy_eV": -0.4, "lengths_Å": {"Cl65–H66": 1.29, "Re49–Cl65": 2.72, "Re50–H66": 3.45}, "stiff_vibrations_per_cm": [2810], "bonded_neighbours_Å": {"Re49": "9 Re at 2.65 to 2.77, Cl65 2.72", "Re50": "9 Re at 2.61 to 2.77", "Cl65": "H66 1.29, Re49 2.72", "H66": "Cl65 1.29"}, "bader_charges_e": {"Re49": 0.01, "Re50": -0.1, "Cl65": -0.3, "H66": 0.32, "sum over the atoms from the gas": 0.02}, "work_function_eV": 4.66, "dipole_e_Å": 0.38}, {"state": "the saddle", "is": "a saddle", "energy_eV": -0.39, "lengths_Å": {"Cl65–H66": 1.31, "Re49–Cl65": 2.78, "Re50–H66": 2.99}, "imaginary_wavenumber_per_cm": 289, "stiff_vibrations_per_cm": [2574], "bonded_neighbours_Å": {"Re49": "9 Re at 2.65 to 2.78, Cl65 2.78", "Re50": "9 Re at 2.61 to 2.78", "Cl65": "H66 1.31, Re49 2.78", "H66": "Cl65 1.31"}, "bader_charges_e": {"Re49": 0.01, "Re50": -0.11, "Cl65": -0.32, "H66": 0.31, "sum over the atoms from the gas": -0.01}, "work_function_eV": 4.85, "dipole_e_Å": 0.26}, {"state": "the path's end", "is": "a minimum", "energy_eV": -2.58, "lengths_Å": {"Cl65–H66": 3.38, "Re49–Cl65": 2.55, "Re50–H66": 1.94}, "bonded_neighbours_Å": {"Re49": "H66 1.93, Cl65 2.55, 9 Re at 2.64 to 2.82", "Re50": "H66 1.94, 9 Re at 2.63 to 2.82", "Cl65": "Re53 2.53, Re52 2.53, Re49 2.55", "H66": "Re49 1.93, Re50 1.94, Re61 1.94"}, "bader_charges_e": {"Re49": 0.18, "Re50": 0.04, "Cl65": -0.55, "H66": -0.38, "sum over the atoms from the gas": -0.93}, "work_function_eV": 4.99, "dipole_e_Å": 0.19, "other_bonds_since_the_reactants": "Re49–H66, Re52–Cl65, Re53–Cl65 and Re61–H66 formed"}]}, "structures": {"about": "Positions in Å of the reacting groups and the atoms that hold them, with the vacuum along +z. The minima and saddles are r²SCAN+rVV10's. The slab is periodic in its plane, so two bonded atoms may be printed a cell apart.", "the path's start": "Re49 1.38 0.79 12.66; Re50 -0.01 3.19 12.60; Re52 2.76 -1.60 12.60; Re53 4.14 0.80 12.60; Re61 -1.39 0.80 12.60; Cl65 1.38 0.79 15.38; H66 0.28 1.44 15.55", "the saddle": "Re49 1.38 0.79 12.65; Re50 -0.01 3.19 12.60; Re52 2.76 -1.60 12.60; Re53 4.14 0.80 12.60; Re61 -1.39 0.80 12.60; Cl65 1.25 0.86 15.43; H66 0.17 1.50 15.06", "the path's end": "Re49 1.41 0.78 12.67; Re50 0.00 3.21 12.62; Re52 2.75 -1.59 12.66; Re53 4.12 0.80 12.66; Re61 -1.41 0.77 12.62; Cl65 2.80 -0.03 14.65; H66 -0.01 1.59 13.69"}, "notes_on_the_results": {"doubts": ["At the saddle none of the step's own bonds is clearly forming or breaking: each is either well beyond a bond's length or little changed by the unstable mode, in which H66 moves most. So it's either a very loose saddle or that of another motion on the way, such as a group's turning. Values that rest on it are this path's, and a better path may lie lower."]}, "run_times": ["search for the step's paths with the learned potential PET-MAD and D3(BJ) (66 atoms): 443 s on 16 vCPUs (AMD EPYC).", "starts for a second search with the learned potential PET-MAD and D3(BJ) (66 atoms): 200 s on 8 vCPUs (AMD EPYC).", "searches for saddles and their ends with a learned potential, and not DFT (66 atoms): 28 s on one shared H100.", "r²SCAN+rVV10 relaxation, with the learned potential PET-MAD choosing the steps, 6 runs (64 to 66 atoms): 141 to 212 s each on 16 vCPUs (AMD EPYC, AMD EPYC 9755, Intel Xeon, Intel Xeon 6975P-C).", "r²SCAN+rVV10 single point, with a search for lower electronic states, 9 runs (64 to 66 atoms): 463 to 1,464 s each on 16 vCPUs (AMD EPYC, AMD EPYC 9755, Intel Xeon).", "r²SCAN+rVV10 relaxation of a molecule in the DFT code, with the learned potential PET-MAD choosing the steps (2 atoms): 11 s on 8 vCPUs (AMD EPYC).", "r²SCAN+rVV10 single point of a molecule in the DFT code, with a search for lower electronic states (2 atoms): 14 s on 8 vCPUs (AMD EPYC).", "r²SCAN+rVV10 search for saddles and their ends in the DFT code, with the learned potential PET-MAD choosing the steps (66 atoms): 2,229 s on 16 vCPUs (AMD EPYC).", "rev-vdW-DF2 single point, with a search for lower electronic states, 2 runs (64 to 66 atoms): 274 to 329 s each on 16 vCPUs (AMD EPYC, Intel Xeon 6975P-C).", "RPBE single point, with a search for lower electronic states, 2 runs (64 to 66 atoms): 221 to 339 s each on 16 vCPUs (AMD EPYC, Intel Xeon 6975P-C).", "rev-vdW-DF2 single point of a molecule in the DFT code, with a search for lower electronic states (2 atoms): 8 s on 8 vCPUs (AMD EPYC).", "RPBE single point of a molecule in the DFT code, with a search for lower electronic states (2 atoms): 5 s on 8 vCPUs (AMD EPYC).", "rev-vdW-DF2 single points on 3 structures in the DFT code, with a search for lower electronic states (66 atoms): 795 s on 16 vCPUs (AMD EPYC).", "RPBE single points on 3 structures in the DFT code, with a search for lower electronic states (66 atoms): 793 s on 16 vCPUs (Intel Xeon).", "r²SCAN+rVV10 force constants by finite differences in the DFT code, 4 runs (64 to 66 atoms): 311 to 2,439 s each on 16 vCPUs (AMD EPYC, Intel Xeon).", "r²SCAN+rVV10 force constants by finite differences in the DFT code (2 atoms): 21 s on 8 vCPUs (AMD EPYC)."]}